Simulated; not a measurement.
{"formula": "CsI", "space_group": "Pm-3m", "property": "a first look at the mean thermal expansion and, from orthorhombic up, each axis's", "method": {"name": "quasi-harmonic phonons in a learned potential, starting from the crystal as relaxed in r²SCAN+rVV10", "program": "the learned potential PET-MAD", "settings": {"potential": "PET-MAD"}, "run_in": "PET-MAD", "by_quantity": ["bulk modulus: PET-MAD, Reuss's bound at 300 K, on a structure that the potential relaxed and DFT didn't", "Grüneisen parameter, linear thermal expansion: PET-MAD, quasi-harmonic to first order, on a structure that the potential relaxed and DFT didn't, at 300 K", "heat capacity: PET-MAD, quasi-harmonic to first order, at constant pressure, on a structure that the potential relaxed and DFT didn't, at 300 K"], "in_general": "The potential, not DFT, relaxes the crystal, whose phonons are calculated with it pulled and pushed. Grüneisen's relation gives the expansion, at the volume of 0 K. A potential's phonons can change erratically with strain. Which axis expands most is often wrong. The potential gives the forces and stresses. Our own scripts relax the crystal and take its compliance and force constants by finite differences, phonopy interpolates those, and the scripts sum over the modes.", "caveats": ["This first-order formula was chosen here over the full quasi-harmonic one because it matched measured expansions better, and this crystal may have been among those compared."]}, "structure": {"cell": {"a": 4.537}, "sites": [["Cs", "1a", 0, 0, 0], ["I", "1b", 0.5, 0.5, 0.5]], "relaxed_in": "r²SCAN+rVV10", "starting_structure": "a measured one from the Crystallography Open Database"}, "values": {"mean_linear_thermal_expansion_at_300_K_by_a_learned_potential_in_10⁻⁶/K": 45.3, "mean_linear_thermal_expansion_from_300_to_1000_K_by_a_learned_potential_in_10⁻⁶/K": null, "mean_Grüneisen_parameter_at_300_K_by_a_learned_potential": 1.89, "thermal_pressure_coefficient_at_300_K_by_a_learned_potential_in_MPa/K": 1.59, "Reuss_bulk_modulus_at_300_K_by_a_learned_potential_in_GPa": "9.9 (and 12.0 at 0 K without vibrations)", "heat_capacity_at_constant_pressure_at_300_K_by_a_learned_potential_in_J/(K·mol_of_atoms)": 26.7, "thermal_expansion_along_a_at_300_K_by_a_learned_potential_in_10⁻⁶/K": 45.3, "thermal_expansion_along_b_at_300_K_by_a_learned_potential_in_10⁻⁶/K": 45.3, "thermal_expansion_along_c_at_300_K_by_a_learned_potential_in_10⁻⁶/K": 45.3}, "notes_on_the_results": {"notes": ["Thermal expansion, quasi-harmonic to first order, in the learned potential PET-MAD, which learned r²SCAN. The potential itself relaxed the crystal, to 48.57 Å³ per atom, and every value here is for that structure, which DFT didn't relax. The phonons are on a dense mesh, with the crystal pulled and pushed a little. It leaves out electrons, spins, defects, melting and other changes of phase, and any anharmonicity beyond the modes' shift with strain.", "At 300 K the mean linear coefficient is 45.3 × 10⁻⁶/K. The mean coefficient is 43.4 at 100 K, 45.0 at 200 K and 45.4 at 400 K. By 500 K its mean length has changed by over 1.7%, beyond which this first-order theory isn't trusted. At face value, and if the crystal stays solid, it gives an average of 45.5 from 300 to 1000 K, which isn't counted as a result. The modes and the stiffness are kept as at 0 K, so a real crystal's coefficient usually rises further when hot.", "At 300 K the coefficient is the mean Grüneisen parameter, 1.89, times the heat capacity, 0.84 J/(K cm³), over three times the bulk modulus, 11.7 GPa by Reuss's bound, all at the volume that zero-point motion gives at 0 K. The first two multiply to the thermal pressure coefficient, by which the pressure rises at fixed volume: 1.59 MPa/K.", "The lowest third of the modes, at 36 cm⁻¹ on average and with 62% of their kinetic energy on Cs, have a Grüneisen parameter of 1.81, and add 14.5 × 10⁻⁶/K to the mean coefficient. For the middle third (50 cm⁻¹, 51% on Cs) those are 1.84 and 14.7, and for the highest (66 cm⁻¹, 63% on I) 2.02 and 16.1.", "Zero-point motion changes the static crystal's volume by +0.50%, and warming to 300 K by a further +3.69%. That takes the bulk modulus from the static crystal's 12.0 GPa to 9.9. The heat capacity at 300 K is 24.8 J/(K·mol of atoms) at constant volume, and 26.7 at constant pressure."]}, "run_times": {"this_calculation": ["The learned potential PET-MAD, relaxation (2 atoms): 13 s on 4 vCPUs (AMD EPYC).", "The learned potential PET-MAD, relaxation, and quasi-harmonic phonons in supercells (2-atom unit cell): 23 s on 4 vCPUs (AMD EPYC).", "Together these used 2.4 vCPU-minutes."]}}